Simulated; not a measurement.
{"formula": "Ag", "space_group": "R-3m", "property": "orbital make-up of the electronic states", "method": {"name": "r²SCAN, with Löwdin's projections of the states", "program": "our DFT code", "known_error": "In our tests on 61 crystals, our DFT code and VASP agreed within 0.05 eV on a centre and 1 point on a share nine times in ten, but another choice of orbitals often changes a share by 10 to 60% of itself, and typically moves a centre by 0.1 eV, or by 0.3 for an early metal's d and 0.7 for a metal's p."}, "notes": ["Our DFT code projects the states on free atoms' orbitals, made orthogonal by Löwdin's method, and our own script averages over energy, so counts and shares are approximate.", "A shell's centre is the mean energy of the middle 80% of its filled states, over all its element's atoms, and its marks are the means around their 10% and 90% points. Its count includes its share of the bonds, so a formally empty shell has one too.", "Energies are from the Fermi level, and states are counted down to −12 eV. A shell may have gaps between its marks, so its centre is a mean and needn't be a level. Weight in a distant band can pull a mark far out, and the centre too.", "Densities of states are of both spins, and are converged to about 5%, except beside narrow peaks and in dips. Those at the Fermi level are averaged over about 0.1 eV, so beside a steep edge they take in its tail."], "caution": "Some of these results are doubtful; see the notes after them.", "values": {"filled_shells": {"Ag 4d": {"electrons_per_atom": 9.9, "centre_eV": -4.74, "lower_mark_eV": -6.2, "upper_mark_eV": -3.4}}, "states_at_the_fermi_level_per_eV_per_atom": 0.27, "mean_states_per_eV_per_atom_in_ranges_from_the_fermi_level": {"−1.5 to 0 eV": 0.24, "−0.3 to 0 eV": 0.27, "0 to 0.3 eV": 0.27, "0 to 1.5 eV": 0.25}, "shares_at_the_fermi_level_percent": {"Ag 4d": 14, "the rest": 86}, "states_at_the_fermi_level_per_eV_per_atom_of_its_element": {"Ag 4d": 0.038}}, "structure": {"cell": {"a": 2.897, "c": 21.42}, "sites": [["Ag", "3a", 0, 0, 0], ["Ag", "6c", 0, 0, 0.2223]], "relaxed_in": "r²SCAN", "starting_structure": "a calculated one from the Open Quantum Materials Database"}, "ground_state": {"method": "r²SCAN", "program": "our DFT code", "energy_above_hull_meV_per_atom": 0, "magnetic_order": "none"}, "notes_on_the_results": {"notes": ["Within 1.5 eV of the Fermi level the density of states, per eV and atom and averaged over about 0.1 eV, is highest (0.27) at −0.05 eV. Within 1.5 eV of the Fermi level it is lowest (0.21) at the lower end of that range.", "The rest of the states lies in shells that aren't named, such as most elements' outer s, or in no orbital, as between the atoms. At the Fermi level it is so large that the named shells are a poor description. Most metals' empty p shells aren't projected on, so their neighbours' counts and shares take in part of that weight."]}, "run_times": {"this_property": ["Our DFT code, r²SCAN single point with density of states (3 atoms, 14×14×14 k-mesh, 26×26×26 k-mesh for the density of states): 15 s on 16 vCPUs (AMD EPYC)."]}}